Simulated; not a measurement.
{"formula": "ScZrCu", "space_group": "Fmmm", "property": "relaxed structure and formation energy", "method": {"name": "r²SCAN", "program": "dft", "known_error": "On alloys and other crystals with few anions or none in our tests, it missed measured formation enthalpies by 0.05 eV per atom and volumes by 1.5% on average. Its competing phases and elements may have used any of our builds. Put on one zero, their energies agreed within 0.13 meV per atom in nine of ten, but about one magnetic run in fifty ended in another state."}, "notes": ["A learned potential took the relaxation's first steps, and DFT finished it. No distortion of lower symmetry was looked for, except any that an order of spins or orbitals brings, so the crystal may be unstable against one.", "The hull is built from a list of measured and predicted phases of these elements, in the same method. Most of those were relaxed by a learned potential and then loosely by DFT, which in a few left the potential's cell as it was.", "In our tests the cohesive energies of 22 transition metals missed by 0.4 eV per atom on average, and a compound carries its elements' errors in proportion.", "The states at the Fermi level are averaged over about 0.1 eV.", "The formation energy is relative to hcp Sc (ferromagnetic in r²SCAN, unlike the real metal; the moments lower that metal by about 40 meV per Sc atom), ω-Zr (lower in r²SCAN than its usual form) and fcc Cu.", "Our list of phases has no other structure of this formula, so none was compared."], "structure": {"cell": {"a": 5.013, "b": 8.825, "c": 10.371}, "sites": [["Sc", "8i", 0, 0, 0.1437], ["Zr", "8h", 0, 0.3319, 0], ["Cu", "8f", 0.25, 0.25, 0.25]], "relaxed_in": "r²SCAN", "before_relaxation": {"source": "a calculated one from the Alexandria database", "space_group": "Fmmm", "cell": {"a": 5.046, "b": 8.851, "c": 10.419}, "sites": [["Sc", "8i", 0, 0, 0.1429], ["Zr", "8h", 0, 0.3331, 0], ["Cu", "8f", 0.25, 0.25, 0.25]]}}, "values": {"formation_energy_eV_per_atom": -0.138, "energy_above_hull_meV_per_atom": 42, "cohesive_energy_eV_per_atom": 4.68, "band_gap_eV": 0.0, "states_at_fermi_level_per_eV_per_atom": 0.47, "unenhanced_sommerfeld_coefficient_mJ_per_K2_per_mol_of_atoms": 1.1, "density_g_per_cm3": 5.78, "volume_Å3_per_atom": 19.12, "magnetic_order": "none", "dimensions_of_bonding": 3, "is_polar": false, "nearest_neighbours_Å": {"Cu–Cu": 2.51, "Sc–Cu": 2.77, "Zr–Zr": 2.89}, "neighbours": {"Sc": "4 Cu at 2.77 Å, 3 Sc (1 at 2.98 and 2 at 3.34 Å) and 6 Zr (4 at 3.27 and 2 at 3.29 Å)", "Zr": "3 Zr (2 at 2.89 and 1 at 2.97 Å), 4 Cu at 2.97 Å and 6 Sc (4 at 3.27 and 2 at 3.29 Å)", "Cu": "2 Cu at 2.51 Å (180° apart), 4 Sc at 2.77 Å and 4 Zr at 2.97 Å"}, "lowest_mixture_of_other_formulas": [{"formula": "ScCu", "space_group": "Pm-3m", "share_of_atoms": 0.6, "formation_energy_eV_per_atom": -0.27, "structure_is_from": "the Materials Project"}, {"formula": "ScZr8", "space_group": "P6/mmm", "share_of_atoms": 0.3, "formation_energy_eV_per_atom": -0.02, "structure_is_by_analogy": true}, {"formula": "Zr2Cu", "space_group": "I4/mmm", "share_of_atoms": 0.1, "formation_energy_eV_per_atom": -0.128, "structure_is_from": "the Materials Project"}], "energy_above_that_mixture_meV_per_atom": 42}, "notes_on_the_results": {"notes": ["No lower state came from starting with parallel or opposed spins."]}, "run_times": {"relaxation_and_ground_state": ["The learned potential PET-MAD, first guess at the structure, which DFT may not use (6 atoms): 10 s on 4 vCPUs (AMD EPYC).", "r²SCAN single point, 12 runs: from 10 s (6 atoms, 7×7×7 k-mesh, light settings) to 37 s (12 atoms, 160 k-points, spin-polarised, light settings) on 4 vCPUs (AMD EPYC), summing to 4.3 min.", "r²SCAN relaxation (6 atoms, 7×7×7 k-mesh, 7 steps): 35 s on 4 vCPUs (AMD EPYC).", "r²SCAN single point with band energies (6 atoms, 8×8×8 k-mesh, bands at 313 k-points): 8 s on 16 vCPUs (AMD EPYC).", "Together these used 22 vCPU-minutes."]}}